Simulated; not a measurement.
{"formula": "CaSi2B2O8", "space_group": "Pnma", "property": "the electronic and static permittivities, Born charges and optical vibrations at Γ", "method": {"name": "the dielectric response, starting from the crystal as relaxed in r²SCAN+D4", "program": "our DFT code", "run_in": "r²SCAN+D4", "as_run": ["Our DFT code calculated the response to a field by perturbation theory in r²SCAN, and the vibrations at Γ from displacements in r²SCAN+D4, for the relaxed crystal."], "by_quantity": ["birefringence: r²SCAN, of the electrons alone, at long wavelengths; in size", "electronic permittivity: r²SCAN", "refractive index: r²SCAN, of the electrons alone, at long wavelengths"], "in_general": "Perturbation theory gives the electronic permittivity and, except in most magnets, the Born charges. Where it can't take the ground state's functional, another stands in. Harmonic vibrations give the ions' part. Against measurements, r²SCAN's electronic permittivity was typically 5% off (HSE06's 2%), at worst 31% high or 66% low, and the top frequency 3%. Across 120 crystals, r²SCAN's static permittivity was typically 4% off below 20, and 21% above. Our DFT code gives the electrons' response and force constants. A repeat uses VASP. Our own scripts take slopes where runs give only forces or Berry phases, impose symmetry and sum rules, find the modes, and apply Gonze and Lee's formulas."}, "notes": ["Our DFT code calculated the response to a field by perturbation theory in r²SCAN, and the vibrations at Γ from displacements in r²SCAN+D4, for the relaxed crystal."], "structure": {"cell": {"a": 8, "b": 7.717, "c": 8.749}, "sites": [["Ca", "4c", 0.1165, 0.25, 0.0771], ["Si", "8d", 0.0521, 0.0558, 0.6926], ["B", "8d", 0.2429, 0.0795, 0.42], ["O", "4c", 0.3187, 0.25, 0.4295], ["O", "4c", 0.4836, 0.25, 0.8373], ["O", "8d", 0.1018, 0.0794, 0.3143], ["O", "8d", 0.125, 0.0431, 0.8656], ["O", "8d", 0.1937, 0.0038, 0.5687]], "relaxed_in": "r²SCAN+D4", "starting_structure": "a measured one from the Crystallography Open Database"}, "values": {"electronic_permittivity": "2.71 (in r²SCAN)", "static_permittivity": 6.9, "refractive_index": "1.646 (in r²SCAN)", "birefringence": "0.004 (in r²SCAN)", "lowest_optical_vibration_at_Γ_in_cm⁻¹": 102, "highest_vibration_at_Γ_without_the_longitudinal_shift_in_cm⁻¹": 1182, "highest_vibration_at_Γ_with_the_longitudinal_shift_in_cm⁻¹": 1219}, "notes_on_the_results": {"notes": ["Electronic permittivity ε∞, with the ions held: 2.70 along a, 2.71 along b and 2.72 along c, with a mean of 2.71. Well below the gap and above the vibrations, the mean gives a refractive index of 1.646, and the birefringence is 0.004.", "Born charges in e, as means over directions, with their range over an element's sites: Ca +2.49, Si +3.25, B +2.55, O −1.78 to −1.71.", "Static permittivity, with the ions free and the cell held: 6.82 along a, 7.13 along b and 6.79 along c, with a mean of 6.92. Of the 4.21 that the ions add to the mean, 0.63 comes from the vibration at 201 cm⁻¹ (kinetic energy 77% Ca and 14% O), 0.44 from that at 206 cm⁻¹ (72% Ca and 22% O) and 0.40 from that at 212 cm⁻¹ (78% Ca and 16% O). The lowest vibration that adds 0.1 or more is at 102 cm⁻¹ (73% O and 16% Si), and adds 0.18. The polar vibrations' mean frequency, weighted by what each adds and taken over inverse squares, is 241 cm⁻¹.", "Optical vibrations at Γ, without the longitudinal shift, run from 102 to 1182 cm⁻¹, and number 153. The lowest one's kinetic energy is 73% O and 16% Si, and the highest one's 51% O and 40% B. With the field that a long polar wave brings, the highest frequency in any direction is 1219 cm⁻¹, and that vibration's kinetic energy is 51% O, 33% B and 15% Si."]}, "run_times": {"this_calculation": ["Our DFT code, r²SCAN+D4 finite-difference Γ-point phonons with their ground state (52 atoms, 3×3×3 k-mesh): 22 min on 16 vCPUs (Intel Xeon).", "Our DFT code, r²SCAN DFPT permittivity and Born charges with their ground state (52 atoms, 3×3×3 k-mesh, further k-points of its own for the field's response): 28 s on 16 vCPUs (AMD EPYC).", "Together these used 5.9 vCPU-hours."]}}